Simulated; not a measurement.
{"title": "SiH₂(g) + H* → SiH₃*, at a surface Si atom that is rebonded to a step on H-covered Si(001)-2×1 with rebonded SB steps", "sort": "insertion in a surface bond", "process": "epitaxy on Si from the vapour, or its doping, pretreatment or contamination", "equation": "SiH₂(g) + H* → SiH₃*", "surface": "H-covered Si(001)-2×1 with rebonded SB steps: a strip of the top layer, three dimers long, that repeats every eight surface spacings. The steps cross its dimer rows, and the lower terrace's first atoms are bonded to their edges. Each dangling bond bears H. The site is a surface Si atom that is rebonded to a step. In the equation, * marks a group on the surface.", "molecules": ["silylene"], "series": [{"series": "insertion in a surface bond, as the face changes (reaction: SiH₂(g) + H* → SiH₃*; crystal: Si; cover of the other sites: H)", "what_changes": "the face", "here": "(001)-2×1 with rebonded SB steps, at a surface Si atom that is rebonded to a step"}, {"series": "insertion in a surface bond, as the reaction changes (crystal: Si; face: (001)-2×1 with rebonded SB steps; cover of the other sites: H; at a surface Si atom that is rebonded to a step)", "what_changes": "the reaction", "here": "SiH₂(g) + H* → SiH₃*"}], "method": {"slab": "The slab has 7 atomic layers, and was built at the bulk's r²SCAN+rVV10 lattice constants. Its lowest two layers are held, as is the underside's ending of H. The top's reconstruction and cover were chosen, and weren't tested against others. For this record DFT relaxed all but the 128 held atoms of the slab's 296 (Si₂₀₄H₉₂), in a periodic cell of 15.37 by 30.75 Å at 90° (4.73 nm²) that is 25 Å high.", "dft": "Plane-wave PAW DFT in our DFT code, with a cutoff of 510 eV (around which the plane waves fade out), the single k-point (0.25, 0.25), Gaussian smearing of 0.02 eV and a dipole correction. Each gas is one molecule in a box, at the same cutoff. Structures were converged on r²SCAN+rVV10's own forces, to 0.03 eV/Å unless a doubt says otherwise, by our optimiser, in which a learned potential only chooses the next point. Each energy is then a single point with a search for lower electronic states, magnetic ones included. The values in HSE06-D3(BJ), rev-vdW-DF2, RPBE and ωB97M-V are such single points on r²SCAN+rVV10's structures, and not those methods' own minima or saddles. RPBE has no dispersion term, so can put a state that dispersion binds, as it does a large adsorbed molecule, far too high.", "search": "Paths were searched with the potential PET-MAD (PET-MAD-S 1.6, learned from r²SCAN without spin), with D3(BJ) added. From 1 choice of reacting atoms it relaxed 112 poses with the bonds half made, tried to climb from 17 of them to saddles, and drove the bonds from 10 other starts, and found 6 paths, repeats included. One of the lowest paths was then tried in DFT. A lower path, or another reaction altogether, may exist. Any barrier between the gas and the path's start wasn't searched for in DFT.", "clusters": "A value “on a cluster” is the slab's in ωB97M-V, plus the named method's less ωB97M-V's on H12Si5, which is cut from each structure around the reacting atoms, with H on its 9 cut bonds. A gas is its own cluster. Those runs are our DFT code's, all-electron and scalar-relativistic, with the functionals in x2c-TZVPPall with added diffuse functions, and with no counterpoise correction. CCSD(T) is on restricted Hartree–Fock orbitals, with a frozen core and frozen natural orbitals, in x2c-TZVPPall, and MP2 adds the step to x2c-QZVPPall with diffuse functions, without extrapolating. Whatever the cluster leaves out, such as most of a molecule's binding by dispersion, stays the hybrid's. As a test of the cut, the change from r²SCAN+rVV10 to ωB97M-V in the reaction energy differs by 0.05 eV between cluster and slab, or 2% of that value.", "zero_point_terms": "They are harmonic, from the vibrations of 8 atoms at and around the reacting bonds, with all the others held. Each is for r²SCAN+rVV10's own states, and needn't suit a method whose value is between others."}, "known_errors": ["This sort of step hasn't been checked against measurements. Where 17 of our saddles' energies from the gas were set against experiments, mostly for small molecules on silicon and metals, r²SCAN+rVV10 was off by 0.38 eV on average (70% of their mean size), and too low in 16. On the same structures the error was 0.30 eV (55%) in rev-vdW-DF2, 0.28 eV (51%) in RPBE.", "In 94 random steps of this kind, a second search with two to four times the tries found a path more than 0.1 eV lower, or one with no barrier, in 6, where barriers averaged 1.0 eV. Six slower ones hadn't ended, and neither search can find a mechanism that wasn't among its routes.", "On our structures, mostly of non-metals, VASP's single points repeated 133 of r²SCAN+rVV10's barriers to 0.008 eV on average (1% of their mean size), and 159 reaction energies to 0.012 eV (1%). A finer k-mesh moved such values by under 0.01 eV on average (under 1%), and by 0.17 eV at most.", "Energies are electronic ones, extrapolated to no smearing, with no zero-point, thermal or entropy terms and no spin–orbit coupling. They hold for this slab and coverage, and the slab's size wasn't varied for this case."], "doubts": ["Some of these results are doubtful; see the notes after them."], "reacting_bonds": {"site_and_mechanism": "the Si atom enters the Si–H bond", "bonds_to_form": ["Si297–Si23", "Si297–H295"], "bonds_to_break": ["Si23–H295"]}, "outcome": "No barrier was found along this path. DFT followed it downhill to the reacted state. It starts 0.24 eV below the reactants apart, with the gas's nearest atom 2.8 Å from one of the surface's.", "values": [{"quantity": "barrier from the path's start to its end", "definition": "No saddle was found, in r²SCAN+rVV10. The other methods didn't test that.", "eV": {"r²SCAN+rVV10": 0.0}}, {"quantity": "reaction energy", "definition": "The energy of the path's end less that of the reactants apart. It's negative where the step releases energy. The product is the minimum in which this path ends, and may not be the lowest.", "eV": {"r²SCAN+rVV10": -2.97, "CCSD(T) on a cluster": -2.73, "HSE06-D3(BJ)": -3.03, "rev-vdW-DF2": -2.75, "RPBE": -2.48, "ωB97M-V": -2.67}, "agreement": "The slab's 4 methods with dispersion agree on the sign, and span 0.36 eV, or 12% of r²SCAN+rVV10's value. RPBE, without dispersion, has the same sign as r²SCAN+rVV10.", "zero_point_term_to_add_eV": {"r²SCAN+rVV10": 0.15}}], "states": {"about": "All of these are r²SCAN+rVV10's, unless a key names another method. An atom's number is its place in the cell, and a bonded neighbour is any atom within about 1.3 times the sum of the covalent radii, which at a saddle can be a mere contact. Energies count from the surface before the step, with any arriving gas far away. Stiff vibrations are the harmonic ones above 1300 cm⁻¹, of the atoms around the reacting bonds alone. Bader's charges are left out where their basins were doubtful, and on a slab with covalent bonds between like atoms, where their signs can mislead. Löwdin's are on another scale, and are too positive by the electrons that their orbitals miss, as their mean shows. A slab's gap and edges are those of the whole thin slab at its k-points, surface states and underside included, so they aren't the material's own. Those points omit Γ, so they can overstate even the slab's gap, and serve only to compare states. Where a molecule has no bound empty level, its LUMO is a state of its box. The dipole is the whole cell's, and is positive where its positive end is on top.", "in_order": [{"state": "the surface before the step", "is": "a minimum", "lengths_Å": {"Si23–H295": 1.49}, "stiff_vibrations_per_cm": [2156], "bonded_neighbours_Å": {"Si23": "H295 1.49, Si55 2.38, Si54 2.40, Si27 2.50", "H295": "Si23 1.49"}, "loewdin_charges_e": {"Si23": 0.17, "H295": -0.04, "mean of all atoms": 0.04}, "gap_eV": {"r²SCAN+rVV10": 1.42, "HSE06-D3(BJ)": 1.85}, "band_edges_from_the_vacuum_eV": {"r²SCAN+rVV10": {"highest_filled": -5.29, "lowest_empty": -3.87}, "HSE06-D3(BJ)": {"highest_filled": -5.52, "lowest_empty": -3.67}}, "dipole_e_Å": 0.47}, {"state": "the arriving gas", "is": "a molecule of SiH₂", "stiff_vibrations_per_cm": [2040, 2044], "bonded_neighbours_Å": {"Si297": "H299 1.52, H298 1.52"}, "loewdin_charges_e": {"Si297": 0.29, "mean of all atoms": 0.05}, "homo_lumo_gap_eV": {"r²SCAN+rVV10": 2.58, "HSE06-D3(BJ)": 3.01}}, {"state": "the path's start", "is": "no minimum, but the point from which DFT's free relaxation began, as the potential's search placed it", "energy_eV": -0.24, "lengths_Å": {"Si297–Si23": 4.01, "Si297–H295": 2.83, "Si23–H295": 1.51}}, {"state": "the path's end", "is": "a minimum", "energy_eV": -2.97, "lengths_Å": {"Si297–Si23": 2.34, "Si297–H295": 1.49, "Si23–H295": 3.18}, "stiff_vibrations_per_cm": [2190, 2201, 2204], "bonded_neighbours_Å": {"Si23": "Si297 2.34, Si55 2.39, Si54 2.40, Si27 2.51", "H295": "Si297 1.49", "Si297": "H295 1.49, H299 1.49, H298 1.49, Si23 2.34"}, "loewdin_charges_e": {"Si23": 0.03, "H295": -0.07, "Si297": 0.41, "mean of all atoms": 0.04}, "gap_eV": {"r²SCAN+rVV10": 1.42, "HSE06-D3(BJ)": 1.85}, "dipole_e_Å": 0.46}]}, "structures": {"about": "Positions in Å of the reacting groups and the atoms that hold them, with the vacuum along +z. The slab is periodic in its plane, so two bonded atoms may be printed a cell apart. The minima and saddles are r²SCAN+rVV10's.", "the path's start": "Si23 7.70 10.65 13.77; Si27 7.74 13.15 13.59; Si54 5.76 9.88 12.58; Si55 9.60 9.85 12.56; H295 7.68 10.18 15.21; Si297 6.54 11.27 17.56; H298 6.04 9.88 17.94; H299 7.85 11.04 18.31", "the path's end": "Si23 7.71 10.63 13.75; Si27 7.75 13.14 13.56; Si54 5.77 9.88 12.55; Si55 9.61 9.85 12.53; H295 8.97 10.14 16.62; Si297 7.67 9.88 15.96; H298 7.40 8.41 16.00; H299 6.60 10.58 16.71"}, "notes_on_the_results": {"doubts": ["The single point of the arriving gas has a force of 0.24 eV/Å, where the run that made its structure had 0.01."]}, "run_times": ["relaxations with the learned potential PET-MAD and D3(BJ) (296 atoms): 41 s on 8 vCPUs (AMD EPYC).", "search for the step's paths with the learned potential PET-MAD and D3(BJ) (299 atoms): 4,373 s on 16 vCPUs (AMD EPYC).", "r²SCAN+rVV10 relaxation in our DFT code, with the learned potential PET-MAD choosing the steps, 4 runs (296 to 299 atoms): 129 to 847 s each on 16 vCPUs (AMD EPYC, Intel Xeon).", "a run of our DFT code that needed more memory, 8 runs (296 to 299 atoms): 165 to 345 s each on 16 vCPUs (AMD EPYC, Intel Xeon).", "r²SCAN+rVV10 single point in our DFT code, with a search for lower electronic states, 6 runs (296 to 299 atoms): 154 to 2,273 s each on 32 vCPUs (AMD EPYC, Intel Xeon).", "r²SCAN+rVV10 relaxation of a molecule in our DFT code, with the learned potential PET-MAD choosing the steps (3 atoms): 16 s on 8 vCPUs (AMD EPYC).", "r²SCAN+rVV10 single point of a molecule in our DFT code, with a search for lower electronic states (3 atoms): 55 s on 8 vCPUs (AMD EPYC).", "r²SCAN+rVV10 search for saddles and their ends in our DFT code, with the learned potential PET-MAD choosing the steps (299 atoms): 991 s on 16 vCPUs (AMD EPYC).", "rev-vdW-DF2 single point of a molecule in our DFT code, with a search for lower electronic states (3 atoms): 14 s on 8 vCPUs (AMD EPYC).", "RPBE single point of a molecule in our DFT code, with a search for lower electronic states (3 atoms): 8 s on 8 vCPUs (AMD EPYC).", "HSE06-D3(BJ) single point of a molecule in our DFT code, with a search for lower electronic states (3 atoms): 20 s on 8 vCPUs (AMD EPYC).", "ωB97M-V single point of a molecule in our DFT code, with a search for lower electronic states (3 atoms): 45 s on 8 vCPUs (AMD EPYC).", "rev-vdW-DF2 single point in our DFT code, with a search for lower electronic states, 2 runs (296 to 299 atoms): 148 to 267 s each on 32 vCPUs (AMD EPYC, Intel Xeon).", "RPBE single point in our DFT code, with a search for lower electronic states, 2 runs (296 to 299 atoms): 235 to 286 s each on 16 vCPUs (AMD EPYC, Intel Xeon).", "HSE06-D3(BJ) single point in our DFT code, with a search for lower electronic states, 2 runs (296 to 299 atoms): 47 s each on one H200.", "ωB97M-V single point in our DFT code, with a search for lower electronic states, 2 runs (296 to 299 atoms): 210 to 221 s each on one H200.", "r²SCAN+rVV10 force constants by finite differences in our DFT code, 2 runs (296 to 299 atoms): 1,443 to 2,281 s each on 16 vCPUs (AMD EPYC, Intel Xeon).", "r²SCAN+rVV10 force constants by finite differences in our DFT code (3 atoms): 43 s on 8 vCPUs (AMD EPYC).", "single points of a molecule or a capped cluster in HSE06-D3(BJ), ωB97M-V, r²SCAN+rVV10, in a triple-zeta basis, in our DFT code, 3 runs (3 to 17 atoms): 4 to 12 s each on 8 vCPUs (AMD EPYC).", "CCSD(T) of a molecule or a capped cluster in a triple-zeta basis, with MP2 in a quadruple-zeta one, in our DFT code, 3 runs (3 to 17 atoms): 5 to 80 s each on 8 vCPUs (AMD EPYC)."]}